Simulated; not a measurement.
{"material": "amorphous Er₀.₅Si₀.₅O₁.₀₇N₀.₄₆ on GaN", "family": "amorphous insulators on GaN and silicon carbide", "design": {"channel": "GaN", "host": "Si", "guest": "Er", "share": 0.5, "nitrogen": 0.3}, "what": "one periodic stack of amorphous Er₀.₅Si₀.₅O₁.₀₇N₀.₄₆ and GaN(0001), with two interfaces", "formula": "Er23Ga120H18N143O55Si23", "method": "Quenched from the melt with the learned potential PET-MAD, and partly relaxed in r²SCAN (our DFT code) with the channel's inner planes held. The barriers use this stack's line-up, HSE06 edges for the channel, and dielectric-dependent PBE0 edges for the vibrating glass. The channel is two mirrored halves, whose backs are capped with hydrogen and face each other across a gap.", "check_against_measurements": {"summary": "Barriers for holes were compared with 18 photoemission values from three groups, mostly of simple oxides on GaN. A change of insulator within one group's values was 0.63 eV off, against 1.03 eV for predicting no change, but among the metal oxides alone it was hardly better than predicting no change. Barriers for electrons failed the same check (1.6 eV off, no better than no change), and oxynitrides, the interface's own dipole and the other properties are unchecked.", "properties": {"barrier for holes": {"bar": "missed, with an error in a change of 0.63 eV, where 0.5 was allowed and predicting no change gives 1.03", "least_change_taken_as_resolved": "0.65 eV"}}, "failed": {"barrier for electrons": "an error in a change of 1.63 eV, against a bar of 0.50 and 1.60 for predicting no change"}}, "known_limit": "Against 12 measured cases on GaN and SiC, ten of this method's conduction edges were within about 0.8 eV, as often high as low. MgO's was about 3 eV too low, and that of an oxide of Al and Ti 1.5 eV too high. So a change in the barrier for electrons between insulators was no better than predicting none. Where our DFT code holds a lanthanide's 4f shell in the core, it uses pslibrary's PAW files with an added f projector. That projector was set by agreement with VASP, so a repeat in VASP isn't wholly independent.", "caveats": ["The learned potential treated Er as Y. DFT has Er with its 4f shell in the core, so the edges leave out any 4f levels.", "By our own rule, a cell is partly crystallised if its cations' strongest Bragg peak is over half a perfect crystal's. Glassy ones have 0.15 to 0.4 of it, and some lie between.", "The hybrid's gaps of these glasses can miss those of real films by about 2 eV either way. Silica's is 9.9 eV against a measured 8.9 (Afanas'ev and Stesmans, 2000), and MgO's barriers on GaN are 2.3 eV for holes and 0.1 for electrons, against a measured 1.2 and 2.8 (Supardan and colleagues, 2019)."], "against_photoemission": "This very pair wasn't compared. In the check's SiO₂ on GaN, the barrier for holes is within 0.1 eV of the median of 2 series of measurements (whose values span 1.2 eV). Nitrogen moves the valence edge, and this design may miss by another amount.", "quench_ps": 13.8, "partly_crystallised": false, "strongest_bragg_peak_of_the_cations": 0.197, "barriers_ev": {"electrons": 1.485, "holes": 0.849}, "r2scan_gap_at_one_k_point_ev": 1.66, "largest_force_left_ev_angstrom": 0.134, "structure_from_learned_potential": {"lattice_angstrom": [[9.567, 5.524, 0.0], [-9.567, 5.524, 0.0], [0.0, 0.0, 46.385]], "sites_fractional": [["Ga", 0.003, 0.4975, 0.6021], ["Ga", 0.166, 0.831, 0.6048], ["Ga", 0.9999, 0.0002, 0.6016], ["Ga", 0.1701, 0.3334, 0.6018], ["Ga", 0.3415, 0.6788, 0.6091], ["Ga", 0.3375, 0.1661, 0.6036], ["Ga", 0.5098, 0.5026, 0.6056], ["Ga", 0.6703, 0.8375, 0.6051], ["Ga", 0.5052, 0.0045, 0.6055], ["Ga", 0.6705, 0.3358, 0.605], ["Ga", 0.8356, 0.6645, 0.6054], ["Ga", 0.8348, 0.1701, 0.606], ["N", 0.1736, 0.6688, 0.5912], ["N", 0.3338, 0.9972, 0.5917], ["N", 0.1699, 0.1661, 0.5894], ["N", 0.3404, 0.5064, 0.5938], ["N", 0.5037, 0.8369, 0.5909], ["N", 0.5017, 0.3343, 0.5908], ["N", 0.6721, 0.6704, 0.5916], ["N", 0.835, 0.0033, 0.5908], ["N", 0.6683, 0.17, 0.5901], ["N", 0.8356, 0.5002, 0.5898], ["N", 0.0003, 0.8323, 0.5909], ["N", 0.0039, 0.3321, 0.59], ["Ga", 0.1689, 0.6674, 0.5492], ["Ga", 0.3338, 0.9991, 0.5492], ["Ga", 0.1674, 0.1665, 0.5479], ["Ga", 0.3354, 0.5027, 0.5499], ["Ga", 0.5, 0.8336, 0.5494], ["Ga", 0.5007, 0.3336, 0.5489], ["Ga", 0.6677, 0.6676, 0.5492], ["Ga", 0.8325, 0.0006, 0.5488], ["Ga", 0.6666, 0.167, 0.5489], ["Ga", 0.8329, 0.4996, 0.5485], ["Ga", 0.9999, 0.8322, 0.5487], ["Ga", 0.9994, 0.3324, 0.5483], ["N", 0.0, 0.5, 0.5351], ["N", 0.1667, 0.8333, 0.5351], ["N", 0.0, 0.0, 0.5351], ["N", 0.1667, 0.3333, 0.5351], ["N", 0.3333, 0.6667, 0.5351], ["N", 0.3333, 0.1667, 0.5351], ["N", 0.5, 0.5, 0.5351], ["N", 0.6667, 0.8333, 0.5351], ["N", 0.5, 0.0, 0.5351], ["N", 0.6667, 0.3333, 0.5351], ["N", 0.8333, 0.6667, 0.5351], ["N", 0.8333, 0.1667, 0.5351], ["Ga", 0.0, 0.5, 0.4929], ["Ga", 0.1667, 0.8333, 0.4929], ["Ga", 0.0, 0.0, 0.4929], ["Ga", 0.1667, 0.3333, 0.4929], ["Ga", 0.3333, 0.6667, 0.4929], ["Ga", 0.3333, 0.1667, 0.4929], ["Ga", 0.5, 0.5, 0.4929], ["Ga", 0.6667, 0.8333, 0.4929], ["Ga", 0.5, 0.0, 0.4929], ["Ga", 0.6667, 0.3333, 0.4929], ["Ga", 0.8333, 0.6667, 0.4929], ["Ga", 0.8333, 0.1667, 0.4929], ["N", 0.1667, 0.6667, 0.4791], ["N", 0.3333, 1.0, 0.4791], ["N", 0.1667, 0.1667, 0.4791], ["N", 0.3333, 0.5, 0.4791], ["N", 0.5, 0.8333, 0.4791], ["N", 0.5, 0.3333, 0.4791], ["N", 0.6667, 0.6667, 0.4791], ["N", 0.8333, 1.0, 0.4791], ["N", 0.6667, 0.1667, 0.4791], ["N", 0.8333, 0.5, 0.4791], ["N", 0.0, 0.8333, 0.4791], ["N", 1.0, 0.3333, 0.4791], ["Ga", 0.1667, 0.6667, 0.4369], ["Ga", 0.3333, 1.0, 0.4369], ["Ga", 0.1667, 0.1667, 0.4369], ["Ga", 0.3333, 0.5, 0.4369], ["Ga", 0.5, 0.8333, 0.4369], ["Ga", 0.5, 0.3333, 0.4369], ["Ga", 0.6667, 0.6667, 0.4369], ["Ga", 0.8333, 1.0, 0.4369], ["Ga", 0.6667, 0.1667, 0.4369], ["Ga", 0.8333, 0.5, 0.4369], ["Ga", 0.0, 0.8333, 0.4369], ["Ga", 1.0, 0.3333, 0.4369], ["N", 0.0, 0.5, 0.4231], ["N", 0.1667, 0.8333, 0.4231], ["N", 0.0, 0.0, 0.4231], ["N", 0.1667, 0.3333, 0.4231], ["N", 0.3333, 0.6667, 0.4231], ["N", 0.3333, 0.1667, 0.4231], ["N", 0.5, 0.5, 0.4231], ["N", 0.6667, 0.8333, 0.4231], ["N", 0.5, 0.0, 0.4231], ["N", 0.6667, 0.3333, 0.4231], ["N", 0.8333, 0.6667, 0.4231], ["N", 0.8333, 0.1667, 0.4231], ["Ga", 0.0, 0.5, 0.3809], ["Ga", 0.1667, 0.8333, 0.3809], ["Ga", 0.0, 0.0, 0.3809], ["Ga", 0.1667, 0.3333, 0.3809], ["Ga", 0.3333, 0.6667, 0.3809], ["Ga", 0.3333, 0.1667, 0.3809], ["Ga", 0.5, 0.5, 0.3809], ["Ga", 0.6667, 0.8333, 0.3809], ["Ga", 0.5, 0.0, 0.3809], ["Ga", 0.6667, 0.3333, 0.3809], ["Ga", 0.8333, 0.6667, 0.3809], ["Ga", 0.8333, 0.1667, 0.3809], ["N", 0.1667, 0.6667, 0.3671], ["N", 0.3333, 1.0, 0.3671], ["N", 0.1667, 0.1667, 0.3671], ["N", 0.3333, 0.5, 0.3671], ["N", 0.5, 0.8333, 0.3671], ["N", 0.5, 0.3333, 0.3671], ["N", 0.6667, 0.6667, 0.3671], ["N", 0.8333, 1.0, 0.3671], ["N", 0.6667, 0.1667, 0.3671], ["N", 0.8333, 0.5, 0.3671], ["N", 0.0, 0.8333, 0.3671], ["N", 1.0, 0.3333, 0.3671], ["H", 0.3333, 1.0, 0.3451], ["H", 0.1667, 0.1667, 0.3451], ["H", 0.3333, 0.5, 0.3451], ["H", 0.5, 0.8333, 0.3451], ["H", 0.6667, 0.6667, 0.3451], ["H", 0.6667, 0.1667, 0.3451], ["H", 0.8333, 0.5, 0.3451], ["H", 0.0, 0.8333, 0.3451], ["H", 1.0, 0.3333, 0.3451], ["Ga", 0.0022, 0.5042, 0.9967], ["Ga", 0.162, 0.834, 0.0021], ["Ga", 0.9941, 0.9981, 0.9972], ["Ga", 0.1728, 0.3411, 0.9975], ["Ga", 0.3355, 0.6754, 0.0001], ["Ga", 0.3472, 0.1607, 0.0001], ["Ga", 0.4944, 0.4903, 0.0027], ["Ga", 0.6575, 0.8306, 0.9994], ["Ga", 0.4962, 0.0158, 0.0054], ["Ga", 0.6682, 0.3317, 0.9969], ["Ga", 0.831, 0.6662, 0.9987], ["Ga", 0.8355, 0.1668, 0.0024], ["N", 0.1657, 0.6678, 0.0141], ["N", 0.3217, 0.9926, 0.0186], ["N", 0.1719, 0.1671, 0.0092], ["N", 0.3353, 0.5063, 0.0142], ["N", 0.4988, 0.8429, 0.014], ["N", 0.5057, 0.3296, 0.0152], ["N", 0.662, 0.6645, 0.0126], ["N", 0.8295, 0.9956, 0.0141], ["N", 0.6726, 0.1733, 0.0146], ["N", 0.8335, 0.4999, 0.012], ["N", 0.9932, 0.8337, 0.0132], ["N", 0.0039, 0.3362, 0.0128], ["Ga", 0.1663, 0.6664, 0.0558], ["Ga", 0.3311, 0.9989, 0.0586], ["Ga", 0.1674, 0.1665, 0.0542], ["Ga", 0.333, 0.5007, 0.0561], ["Ga", 0.4997, 0.8337, 0.0563], ["Ga", 0.5015, 0.3322, 0.0565], ["Ga", 0.6668, 0.6667, 0.0555], ["Ga", 0.8331, 0.9989, 0.0559], ["Ga", 0.6685, 0.1692, 0.0567], ["Ga", 0.8336, 0.4996, 0.0546], ["Ga", 0.9988, 0.8336, 0.0556], ["Ga", 0.0017, 0.3352, 0.0552], ["N", 0.0, 0.5, 0.0698], ["N", 0.1667, 0.8333, 0.0698], ["N", 0.0, 0.0, 0.0698], ["N", 0.1667, 0.3333, 0.0698], ["N", 0.3333, 0.6667, 0.0698], ["N", 0.3333, 0.1667, 0.0698], ["N", 0.5, 0.5, 0.0698], ["N", 0.6667, 0.8333, 0.0698], ["N", 0.5, 0.0, 0.0698], ["N", 0.6667, 0.3333, 0.0698], ["N", 0.8333, 0.6667, 0.0698], ["N", 0.8333, 0.1667, 0.0698], ["Ga", 0.0, 0.5, 0.112], ["Ga", 0.1667, 0.8333, 0.112], ["Ga", 0.0, 0.0, 0.112], ["Ga", 0.1667, 0.3333, 0.112], ["Ga", 0.3333, 0.6667, 0.112], ["Ga", 0.3333, 0.1667, 0.112], ["Ga", 0.5, 0.5, 0.112], ["Ga", 0.6667, 0.8333, 0.112], ["Ga", 0.5, 0.0, 0.112], ["Ga", 0.6667, 0.3333, 0.112], ["Ga", 0.8333, 0.6667, 0.112], ["Ga", 0.8333, 0.1667, 0.112], ["N", 0.1667, 0.6667, 0.1258], ["N", 0.3333, 1.0, 0.1258], ["N", 0.1667, 0.1667, 0.1258], ["N", 0.3333, 0.5, 0.1258], ["N", 0.5, 0.8333, 0.1258], ["N", 0.5, 0.3333, 0.1258], ["N", 0.6667, 0.6667, 0.1258], ["N", 0.8333, 1.0, 0.1258], ["N", 0.6667, 0.1667, 0.1258], ["N", 0.8333, 0.5, 0.1258], ["N", 0.0, 0.8333, 0.1258], ["N", 1.0, 0.3333, 0.1258], ["Ga", 0.1667, 0.6667, 0.168], ["Ga", 0.3333, 1.0, 0.168], ["Ga", 0.1667, 0.1667, 0.168], ["Ga", 0.3333, 0.5, 0.168], ["Ga", 0.5, 0.8333, 0.168], ["Ga", 0.5, 0.3333, 0.168], ["Ga", 0.6667, 0.6667, 0.168], ["Ga", 0.8333, 1.0, 0.168], ["Ga", 0.6667, 0.1667, 0.168], ["Ga", 0.8333, 0.5, 0.168], ["Ga", 0.0, 0.8333, 0.168], ["Ga", 1.0, 0.3333, 0.168], ["N", 0.0, 0.5, 0.1818], ["N", 0.1667, 0.8333, 0.1818], ["N", 0.0, 0.0, 0.1818], ["N", 0.1667, 0.3333, 0.1818], ["N", 0.3333, 0.6667, 0.1818], ["N", 0.3333, 0.1667, 0.1818], ["N", 0.5, 0.5, 0.1818], ["N", 0.6667, 0.8333, 0.1818], ["N", 0.5, 0.0, 0.1818], ["N", 0.6667, 0.3333, 0.1818], ["N", 0.8333, 0.6667, 0.1818], ["N", 0.8333, 0.1667, 0.1818], ["Ga", 0.0, 0.5, 0.224], ["Ga", 0.1667, 0.8333, 0.224], ["Ga", 0.0, 0.0, 0.224], ["Ga", 0.1667, 0.3333, 0.224], ["Ga", 0.3333, 0.6667, 0.224], ["Ga", 0.3333, 0.1667, 0.224], ["Ga", 0.5, 0.5, 0.224], ["Ga", 0.6667, 0.8333, 0.224], ["Ga", 0.5, 0.0, 0.224], ["Ga", 0.6667, 0.3333, 0.224], ["Ga", 0.8333, 0.6667, 0.224], ["Ga", 0.8333, 0.1667, 0.224], ["N", 0.1667, 0.6667, 0.2378], ["N", 0.3333, 1.0, 0.2378], ["N", 0.1667, 0.1667, 0.2378], ["N", 0.3333, 0.5, 0.2378], ["N", 0.5, 0.8333, 0.2378], ["N", 0.5, 0.3333, 0.2378], ["N", 0.6667, 0.6667, 0.2378], ["N", 0.8333, 1.0, 0.2378], ["N", 0.6667, 0.1667, 0.2378], ["N", 0.8333, 0.5, 0.2378], ["N", 0.0, 0.8333, 0.2378], ["N", 1.0, 0.3333, 0.2378], ["H", 0.3333, 1.0, 0.2598], ["H", 0.1667, 0.1667, 0.2598], ["H", 0.3333, 0.5, 0.2598], ["H", 0.5, 0.8333, 0.2598], ["H", 0.6667, 0.6667, 0.2598], ["H", 0.6667, 0.1667, 0.2598], ["H", 0.8333, 0.5, 0.2598], ["H", 0.0, 0.8333, 0.2598], ["H", 1.0, 0.3333, 0.2598], ["Er", 0.9843, 0.284, 0.9266], ["O", 0.504, 0.6264, 0.7045], ["O", 0.5428, 0.279, 0.848], ["O", 0.5533, 0.107, 0.8044], ["O", 0.8607, 0.9889, 0.7046], ["Si", 0.4738, 0.7385, 0.7842], ["O", 0.8883, 0.0727, 0.7885], ["Si", 0.4923, 0.732, 0.9368], ["O", 0.0212, 0.6352, 0.6892], ["N", 0.8242, 0.1933, 0.6452], ["Si", 0.2082, 0.6715, 0.7518], ["Er", 0.8939, 0.6705, 0.7927], ["N", 0.0716, 0.7069, 0.7534], ["O", 0.7719, 0.3039, 0.8271], ["Si", 0.6114, 0.2587, 0.8188], ["N", 0.4679, 0.5764, 0.9262], ["Er", 0.261, 0.8345, 0.6864], ["N", 0.6618, 0.3325, 0.6465], ["O", 0.2659, 0.2546, 0.8008], ["O", 0.3017, 0.1451, 0.643], ["N", 0.7518, 0.5831, 0.8321], ["O", 0.3263, 0.2815, 0.9206], ["O", 0.5792, 0.8712, 0.8059], ["O", 0.8352, 0.3403, 0.9076], ["N", 0.3109, 0.7225, 0.7218], ["O", 0.2976, 0.2807, 0.8597], ["O", 0.9313, 0.2959, 0.7233], ["Er", 0.4051, 0.1982, 0.8881], ["Si", 0.1915, 0.5479, 0.9465], ["Er", 0.6498, 0.5355, 0.933], ["Si", 0.6014, 0.3835, 0.7613], ["O", 0.4966, 0.233, 0.7481], ["N", 0.6403, 0.8444, 0.9576], ["Er", 0.4623, 0.4257, 0.8264], ["Si", 0.1371, 0.2413, 0.8548], ["O", 0.1579, 0.4135, 0.6973], ["Er", 0.7811, 0.9669, 0.748], ["O", 0.4625, 0.4133, 0.9655], ["O", 0.7717, 0.4666, 0.7606], ["Si", 0.1699, 0.1568, 0.6526], ["O", 0.6579, 0.0125, 0.8638], ["Er", 0.9482, 0.1983, 0.6819], ["N", 0.1255, 0.495, 0.7551], ["Si", 0.796, 0.9896, 0.9486], ["O", 0.0396, 0.0832, 0.8424], ["Er", 0.1229, 0.8127, 0.8577], ["O", 0.0562, 0.2327, 0.885], ["O", 0.0558, 0.8471, 0.8165], ["Si", 0.5365, 0.8654, 0.6578], ["Er", 0.08, 0.0436, 0.7963], ["O", 0.1734, 0.8685, 0.9626], ["Si", 0.3501, 0.831, 0.8872], ["O", 0.5569, 0.4935, 0.7484], ["Er", 0.1489, 0.5191, 0.8677], ["Si", 0.102, 0.3717, 0.7303], ["N", 0.2015, 0.3955, 0.957], ["Si", 0.5711, 0.0442, 0.7097], ["O", 0.0114, 0.5107, 0.6413], ["O", 0.6148, 0.3554, 0.9047], ["O", 0.4527, 0.108, 0.9732], ["O", 0.0398, 0.8726, 0.8939], ["Er", 0.5211, 0.7626, 0.8485], ["Si", 0.5499, 0.5031, 0.7127], ["N", 0.5314, 0.0165, 0.6465], ["O", 0.1219, 0.7923, 0.6451], ["Si", 0.679, 0.4883, 0.6603], ["Er", 0.2766, 0.1638, 0.7216], ["O", 0.1779, 0.305, 0.6422], ["Er", 0.9038, 0.4914, 0.7239], ["O", 0.6955, 0.3519, 0.9559], ["O", 0.9426, 0.8575, 0.7608], ["N", 0.5611, 0.7758, 0.7523], ["O", 0.5767, 0.3547, 0.7964], ["O", 0.0032, 0.5862, 0.8632], ["Er", 0.023, 0.7268, 0.9328], ["N", 0.5816, 0.1066, 0.9173], ["O", 0.2233, 0.7751, 0.9108], ["Si", 0.4777, 0.7505, 0.7203], ["O", 0.0179, 0.0211, 0.6423], ["Er", 0.4311, 0.0156, 0.7647], ["O", 0.6295, 0.057, 0.7426], ["N", 0.0368, 0.5299, 0.9566], ["N", 0.1114, 0.9117, 0.709], ["O", 0.1371, 0.1534, 0.6863], ["Si", 0.6838, 0.2775, 0.9248], ["Er", 0.9301, 0.8688, 0.681], ["Si", 0.3529, 0.4124, 0.9406], ["O", 0.4142, 0.027, 0.7125], ["O", 0.6683, 0.8517, 0.645], ["N", 0.5505, 0.8898, 0.6953], ["O", 0.126, 0.3597, 0.8352], ["Er", 0.2092, 0.4055, 0.7893], ["O", 0.5401, 0.5819, 0.8616], ["Er", 0.381, 0.9342, 0.944], ["O", 0.3304, 0.7633, 0.7782], ["Si", 0.0825, 0.8635, 0.7438], ["O", 0.8317, 0.6663, 0.9584], ["N", 0.4181, 0.5896, 0.8038], ["Si", 0.9919, 0.6328, 0.6549], ["Si", 0.6739, 0.1863, 0.6558], ["O", 0.4069, 0.3698, 0.7006], ["O", 0.7681, 0.6244, 0.8906], ["N", 0.3447, 0.701, 0.9576], ["Er", 0.7828, 0.4424, 0.8669], ["O", 0.5439, 0.5035, 0.6461], ["N", 0.4946, 0.8415, 0.9064], ["Si", 0.6431, 0.0104, 0.8998], ["O", 0.2161, 0.0023, 0.7613], ["O", 0.6812, 0.1832, 0.6919], ["Er", 0.9282, 0.9769, 0.8838], ["O", 0.3487, 0.9769, 0.878], ["Si", 0.7136, 0.6571, 0.8598], ["Er", 0.3402, 0.4993, 0.6694], ["O", 0.1681, 0.5024, 0.9121], ["N", 0.3085, 0.7335, 0.8575], ["O", 0.1546, 0.2708, 0.7454], ["N", 0.3771, 0.7135, 0.6504], ["N", 0.7965, 0.0281, 0.9131], ["O", 0.9371, 0.984, 0.9578], ["N", 0.8389, 0.6357, 0.6468], ["Er", 0.7437, 0.0826, 0.8194], ["O", 0.758, 0.8223, 0.8571], ["O", 0.8287, 0.1446, 0.9623], ["N", 0.6962, 0.5198, 0.6971]]}, "structure_after_r2scan": {"lattice_angstrom": [[9.567, 5.524, 0.0], [-9.567, 5.524, 0.0], [0.0, 0.0, 46.385]], "sites_fractional": [["Ga", 0.0007, 0.4968, 0.6028], ["Ga", 0.1637, 0.8289, 0.6058], ["Ga", 0.9977, 0.9981, 0.6016], ["Ga", 0.1678, 0.3317, 0.6023], ["Ga", 0.3392, 0.6763, 0.6095], ["Ga", 0.3352, 0.1644, 0.6041], ["Ga", 0.5073, 0.5002, 0.6062], ["Ga", 0.6679, 0.8356, 0.6055], ["Ga", 0.5034, 0.002, 0.6059], ["Ga", 0.6683, 0.3332, 0.6055], ["Ga", 0.8328, 0.6622, 0.6062], ["Ga", 0.8334, 0.1687, 0.6071], ["N", 0.1715, 0.6676, 0.5916], ["N", 0.3316, 0.9955, 0.5922], ["N", 0.1679, 0.1649, 0.5897], ["N", 0.3384, 0.504, 0.594], ["N", 0.5017, 0.8347, 0.5911], ["N", 0.4998, 0.3323, 0.5912], ["N", 0.6698, 0.6684, 0.592], ["N", 0.833, 0.0018, 0.5911], ["N", 0.6671, 0.168, 0.5906], ["N", 0.8333, 0.4987, 0.5902], ["N", 0.9985, 0.83, 0.5914], ["N", 0.002, 0.3313, 0.5906], ["Ga", 0.1686, 0.6674, 0.5495], ["Ga", 0.3335, 0.9989, 0.5495], ["Ga", 0.1673, 0.1666, 0.548], ["Ga", 0.3352, 0.5024, 0.5501], ["Ga", 0.4998, 0.8335, 0.5495], ["Ga", 0.5005, 0.3335, 0.5491], ["Ga", 0.6676, 0.6674, 0.5495], ["Ga", 0.8321, 0.0006, 0.5491], ["Ga", 0.6667, 0.167, 0.5492], ["Ga", 0.8327, 0.4996, 0.5488], ["Ga", 0.9996, 0.8318, 0.549], ["Ga", 0.9992, 0.3324, 0.5487], ["N", 0.0, 0.5, 0.5351], ["N", 0.1667, 0.8333, 0.5351], ["N", 0.0, 0.0, 0.5351], ["N", 0.1667, 0.3333, 0.5351], ["N", 0.3333, 0.6667, 0.5351], ["N", 0.3333, 0.1667, 0.5351], ["N", 0.5, 0.5, 0.5351], ["N", 0.6667, 0.8333, 0.5351], ["N", 0.5, 0.0, 0.5351], ["N", 0.6667, 0.3333, 0.5351], ["N", 0.8333, 0.6667, 0.5351], ["N", 0.8333, 0.1667, 0.5351], ["Ga", 0.0, 0.5, 0.4929], ["Ga", 0.1667, 0.8333, 0.4929], ["Ga", 0.0, 0.0, 0.4929], ["Ga", 0.1667, 0.3333, 0.4929], ["Ga", 0.3333, 0.6667, 0.4929], ["Ga", 0.3333, 0.1667, 0.4929], ["Ga", 0.5, 0.5, 0.4929], ["Ga", 0.6667, 0.8333, 0.4929], ["Ga", 0.5, 0.0, 0.4929], ["Ga", 0.6667, 0.3333, 0.4929], ["Ga", 0.8333, 0.6667, 0.4929], ["Ga", 0.8333, 0.1667, 0.4929], ["N", 0.1667, 0.6667, 0.4791], ["N", 0.3333, 1.0, 0.4791], ["N", 0.1667, 0.1667, 0.4791], ["N", 0.3333, 0.5, 0.4791], ["N", 0.5, 0.8333, 0.4791], ["N", 0.5, 0.3333, 0.4791], ["N", 0.6667, 0.6667, 0.4791], ["N", 0.8333, 1.0, 0.4791], ["N", 0.6667, 0.1667, 0.4791], ["N", 0.8333, 0.5, 0.4791], ["N", 0.0, 0.8333, 0.4791], ["N", 1.0, 0.3333, 0.4791], ["Ga", 0.1667, 0.6667, 0.4369], ["Ga", 0.3333, 1.0, 0.4369], ["Ga", 0.1667, 0.1667, 0.4369], ["Ga", 0.3333, 0.5, 0.4369], ["Ga", 0.5, 0.8333, 0.4369], ["Ga", 0.5, 0.3333, 0.4369], ["Ga", 0.6667, 0.6667, 0.4369], ["Ga", 0.8333, 1.0, 0.4369], ["Ga", 0.6667, 0.1667, 0.4369], ["Ga", 0.8333, 0.5, 0.4369], ["Ga", 0.0, 0.8333, 0.4369], ["Ga", 1.0, 0.3333, 0.4369], ["N", 0.0, 0.5, 0.4231], ["N", 0.1667, 0.8333, 0.4231], ["N", 0.0, 0.0, 0.4231], ["N", 0.1667, 0.3333, 0.4231], ["N", 0.3333, 0.6667, 0.4231], ["N", 0.3333, 0.1667, 0.4231], ["N", 0.5, 0.5, 0.4231], ["N", 0.6667, 0.8333, 0.4231], ["N", 0.5, 0.0, 0.4231], ["N", 0.6667, 0.3333, 0.4231], ["N", 0.8333, 0.6667, 0.4231], ["N", 0.8333, 0.1667, 0.4231], ["Ga", 0.0, 0.5, 0.3809], ["Ga", 0.1667, 0.8333, 0.3809], ["Ga", 0.0, 0.0, 0.3809], ["Ga", 0.1667, 0.3333, 0.3809], ["Ga", 0.3333, 0.6667, 0.3809], ["Ga", 0.3333, 0.1667, 0.3809], ["Ga", 0.5, 0.5, 0.3809], ["Ga", 0.6667, 0.8333, 0.3809], ["Ga", 0.5, 0.0, 0.3809], ["Ga", 0.6667, 0.3333, 0.3809], ["Ga", 0.8333, 0.6667, 0.3809], ["Ga", 0.8333, 0.1667, 0.3809], ["N", 0.1667, 0.6667, 0.3671], ["N", 0.3333, 1.0, 0.3671], ["N", 0.1667, 0.1667, 0.3671], ["N", 0.3333, 0.5, 0.3671], ["N", 0.5, 0.8333, 0.3671], ["N", 0.5, 0.3333, 0.3671], ["N", 0.6667, 0.6667, 0.3671], ["N", 0.8333, 1.0, 0.3671], ["N", 0.6667, 0.1667, 0.3671], ["N", 0.8333, 0.5, 0.3671], ["N", 0.0, 0.8333, 0.3671], ["N", 1.0, 0.3333, 0.3671], ["H", 0.3333, 1.0, 0.3451], ["H", 0.1667, 0.1667, 0.3451], ["H", 0.3333, 0.5, 0.3451], ["H", 0.5, 0.8333, 0.3451], ["H", 0.6667, 0.6667, 0.3451], ["H", 0.6667, 0.1667, 0.3451], ["H", 0.8333, 0.5, 0.3451], ["H", 0.0, 0.8333, 0.3451], ["H", 1.0, 0.3333, 0.3451], ["Ga", 0.002, 0.5051, 0.9963], ["Ga", 0.1618, 0.8344, 0.0018], ["Ga", 0.9931, 0.9979, 0.9969], ["Ga", 0.1724, 0.3416, 0.9969], ["Ga", 0.3347, 0.6751, 0.9997], ["Ga", 0.3465, 0.1597, 0.9998], ["Ga", 0.494, 0.4899, 0.0025], ["Ga", 0.6571, 0.8315, 0.9991], ["Ga", 0.4952, 0.0143, 0.0049], ["Ga", 0.6681, 0.3316, 0.9966], ["Ga", 0.8298, 0.6657, 0.998], ["Ga", 0.8357, 0.1676, 0.0018], ["N", 0.1657, 0.6684, 0.0139], ["N", 0.3213, 0.9925, 0.0185], ["N", 0.1713, 0.1672, 0.0088], ["N", 0.3348, 0.506, 0.014], ["N", 0.4979, 0.8422, 0.0139], ["N", 0.5053, 0.3286, 0.015], ["N", 0.6616, 0.6648, 0.0123], ["N", 0.8291, 0.9964, 0.0139], ["N", 0.6721, 0.1727, 0.0141], ["N", 0.833, 0.5001, 0.0118], ["N", 0.9926, 0.8335, 0.0129], ["N", 0.0039, 0.3365, 0.0125], ["Ga", 0.1663, 0.6666, 0.0556], ["Ga", 0.331, 0.9989, 0.0585], ["Ga", 0.1674, 0.1666, 0.054], ["Ga", 0.3329, 0.5008, 0.0559], ["Ga", 0.4994, 0.8337, 0.0561], ["Ga", 0.5014, 0.332, 0.0564], ["Ga", 0.6669, 0.6668, 0.0553], ["Ga", 0.8329, 0.9991, 0.0557], ["Ga", 0.6685, 0.1693, 0.0563], ["Ga", 0.8335, 0.4997, 0.0545], ["Ga", 0.9987, 0.8335, 0.0553], ["Ga", 0.0016, 0.3353, 0.055], ["N", 0.0, 0.5, 0.0698], ["N", 0.1667, 0.8333, 0.0698], ["N", 0.0, 0.0, 0.0698], ["N", 0.1667, 0.3333, 0.0698], ["N", 0.3333, 0.6667, 0.0698], ["N", 0.3333, 0.1667, 0.0698], ["N", 0.5, 0.5, 0.0698], ["N", 0.6667, 0.8333, 0.0698], ["N", 0.5, 0.0, 0.0698], ["N", 0.6667, 0.3333, 0.0698], ["N", 0.8333, 0.6667, 0.0698], ["N", 0.8333, 0.1667, 0.0698], ["Ga", 0.0, 0.5, 0.112], ["Ga", 0.1667, 0.8333, 0.112], ["Ga", 0.0, 0.0, 0.112], ["Ga", 0.1667, 0.3333, 0.112], ["Ga", 0.3333, 0.6667, 0.112], ["Ga", 0.3333, 0.1667, 0.112], ["Ga", 0.5, 0.5, 0.112], ["Ga", 0.6667, 0.8333, 0.112], ["Ga", 0.5, 0.0, 0.112], ["Ga", 0.6667, 0.3333, 0.112], ["Ga", 0.8333, 0.6667, 0.112], ["Ga", 0.8333, 0.1667, 0.112], ["N", 0.1667, 0.6667, 0.1258], ["N", 0.3333, 1.0, 0.1258], ["N", 0.1667, 0.1667, 0.1258], ["N", 0.3333, 0.5, 0.1258], ["N", 0.5, 0.8333, 0.1258], ["N", 0.5, 0.3333, 0.1258], ["N", 0.6667, 0.6667, 0.1258], ["N", 0.8333, 1.0, 0.1258], ["N", 0.6667, 0.1667, 0.1258], ["N", 0.8333, 0.5, 0.1258], ["N", 0.0, 0.8333, 0.1258], ["N", 1.0, 0.3333, 0.1258], ["Ga", 0.1667, 0.6667, 0.168], ["Ga", 0.3333, 1.0, 0.168], ["Ga", 0.1667, 0.1667, 0.168], ["Ga", 0.3333, 0.5, 0.168], ["Ga", 0.5, 0.8333, 0.168], ["Ga", 0.5, 0.3333, 0.168], ["Ga", 0.6667, 0.6667, 0.168], ["Ga", 0.8333, 1.0, 0.168], ["Ga", 0.6667, 0.1667, 0.168], ["Ga", 0.8333, 0.5, 0.168], ["Ga", 0.0, 0.8333, 0.168], ["Ga", 1.0, 0.3333, 0.168], ["N", 0.0, 0.5, 0.1818], ["N", 0.1667, 0.8333, 0.1818], ["N", 0.0, 0.0, 0.1818], ["N", 0.1667, 0.3333, 0.1818], ["N", 0.3333, 0.6667, 0.1818], ["N", 0.3333, 0.1667, 0.1818], ["N", 0.5, 0.5, 0.1818], ["N", 0.6667, 0.8333, 0.1818], ["N", 0.5, 0.0, 0.1818], ["N", 0.6667, 0.3333, 0.1818], ["N", 0.8333, 0.6667, 0.1818], ["N", 0.8333, 0.1667, 0.1818], ["Ga", 0.0, 0.5, 0.224], ["Ga", 0.1667, 0.8333, 0.224], ["Ga", 0.0, 0.0, 0.224], ["Ga", 0.1667, 0.3333, 0.224], ["Ga", 0.3333, 0.6667, 0.224], ["Ga", 0.3333, 0.1667, 0.224], ["Ga", 0.5, 0.5, 0.224], ["Ga", 0.6667, 0.8333, 0.224], ["Ga", 0.5, 0.0, 0.224], ["Ga", 0.6667, 0.3333, 0.224], ["Ga", 0.8333, 0.6667, 0.224], ["Ga", 0.8333, 0.1667, 0.224], ["N", 0.1667, 0.6667, 0.2378], ["N", 0.3333, 1.0, 0.2378], ["N", 0.1667, 0.1667, 0.2378], ["N", 0.3333, 0.5, 0.2378], ["N", 0.5, 0.8333, 0.2378], ["N", 0.5, 0.3333, 0.2378], ["N", 0.6667, 0.6667, 0.2378], ["N", 0.8333, 1.0, 0.2378], ["N", 0.6667, 0.1667, 0.2378], ["N", 0.8333, 0.5, 0.2378], ["N", 0.0, 0.8333, 0.2378], ["N", 1.0, 0.3333, 0.2378], ["H", 0.3333, 1.0, 0.2598], ["H", 0.1667, 0.1667, 0.2598], ["H", 0.3333, 0.5, 0.2598], ["H", 0.5, 0.8333, 0.2598], ["H", 0.6667, 0.6667, 0.2598], ["H", 0.6667, 0.1667, 0.2598], ["H", 0.8333, 0.5, 0.2598], ["H", 0.0, 0.8333, 0.2598], ["H", 1.0, 0.3333, 0.2598], ["Er", 0.9811, 0.2836, 0.9254], ["O", 0.4933, 0.6165, 0.7048], ["O", 0.5354, 0.2762, 0.8481], ["O", 0.5441, 0.1029, 0.8042], ["O", 0.8566, 0.9872, 0.7062], ["Si", 0.4664, 0.7327, 0.7845], ["O", 0.8759, 0.0617, 0.7894], ["Si", 0.4913, 0.7333, 0.9367], ["O", 0.0153, 0.6299, 0.6904], ["N", 0.8228, 0.1889, 0.6466], ["Si", 0.2032, 0.6669, 0.7527], ["Er", 0.889, 0.6704, 0.7931], ["N", 0.0662, 0.7022, 0.7546], ["O", 0.7625, 0.2976, 0.8276], ["Si", 0.6031, 0.2547, 0.8189], ["N", 0.4706, 0.5787, 0.9265], ["Er", 0.2519, 0.8261, 0.6882], ["N", 0.659, 0.3282, 0.6471], ["O", 0.2558, 0.2495, 0.8016], ["O", 0.2978, 0.1449, 0.6436], ["N", 0.7478, 0.5803, 0.832], ["O", 0.3312, 0.2849, 0.9203], ["O", 0.5717, 0.8653, 0.8063], ["O", 0.8337, 0.3388, 0.9071], ["N", 0.3027, 0.7137, 0.7223], ["O", 0.2948, 0.2773, 0.8603], ["O", 0.9269, 0.2958, 0.7239], ["Er", 0.4044, 0.1981, 0.8878], ["Si", 0.1885, 0.5476, 0.9458], ["Er", 0.6471, 0.5301, 0.9323], ["Si", 0.5935, 0.3785, 0.7615], ["O", 0.4872, 0.2268, 0.7486], ["N", 0.638, 0.8487, 0.9577], ["Er", 0.4524, 0.419, 0.8267], ["Si", 0.1341, 0.2382, 0.8556], ["O", 0.154, 0.4059, 0.6983], ["Er", 0.7702, 0.9603, 0.7489], ["O", 0.463, 0.4154, 0.9654], ["O", 0.7642, 0.4631, 0.761], ["Si", 0.1649, 0.1544, 0.6532], ["O", 0.6512, 0.0074, 0.8632], ["Er", 0.9425, 0.1944, 0.6839], ["N", 0.121, 0.4903, 0.7564], ["Si", 0.7956, 0.9904, 0.9479], ["O", 0.0371, 0.0802, 0.8428], ["Er", 0.1143, 0.8091, 0.8581], ["O", 0.0526, 0.2255, 0.8859], ["O", 0.0461, 0.8438, 0.8173], ["Si", 0.5308, 0.8592, 0.6583], ["Er", 0.0692, 0.0389, 0.797], ["O", 0.1723, 0.8665, 0.9621], ["Si", 0.3441, 0.8298, 0.887], ["O", 0.5445, 0.4848, 0.7487], ["Er", 0.1452, 0.5208, 0.8673], ["Si", 0.0975, 0.3679, 0.7313], ["N", 0.2001, 0.3959, 0.9563], ["Si", 0.564, 0.0359, 0.7103], ["O", 0.0071, 0.5107, 0.6419], ["O", 0.613, 0.3528, 0.9041], ["O", 0.4494, 0.1017, 0.9726], ["O", 0.0281, 0.8645, 0.8937], ["Er", 0.5137, 0.7574, 0.8481], ["Si", 0.5389, 0.4927, 0.713], ["N", 0.5286, 0.0119, 0.647], ["O", 0.1184, 0.7906, 0.6464], ["Si", 0.6732, 0.4832, 0.661], ["Er", 0.2651, 0.1595, 0.7231], ["O", 0.1736, 0.303, 0.6432], ["Er", 0.9045, 0.4917, 0.726], ["O", 0.6918, 0.35, 0.9554], ["O", 0.9358, 0.8512, 0.7621], ["N", 0.5545, 0.7689, 0.7527], ["O", 0.5675, 0.3507, 0.7967], ["O", 0.9981, 0.5844, 0.863], ["Er", 0.0212, 0.7274, 0.9329], ["N", 0.5795, 0.1045, 0.9171], ["O", 0.2187, 0.7739, 0.911], ["Si", 0.4698, 0.7422, 0.7207], ["O", 0.0145, 0.0177, 0.6424], ["Er", 0.4234, 0.0132, 0.7646], ["O", 0.6214, 0.0488, 0.7434], ["N", 0.0352, 0.5315, 0.9562], ["N", 0.1068, 0.9075, 0.7103], ["O", 0.1257, 0.1418, 0.6869], ["Si", 0.6816, 0.2756, 0.9242], ["Er", 0.9345, 0.8784, 0.6818], ["Si", 0.3534, 0.4143, 0.9403], ["O", 0.4066, 0.0172, 0.7136], ["O", 0.6632, 0.847, 0.6454], ["N", 0.5444, 0.8822, 0.696], ["O", 0.1245, 0.3592, 0.8364], ["Er", 0.2025, 0.401, 0.7907], ["O", 0.5321, 0.5784, 0.8604], ["Er", 0.3775, 0.9308, 0.9433], ["O", 0.3269, 0.7624, 0.7784], ["Si", 0.0769, 0.8591, 0.7451], ["O", 0.8282, 0.6621, 0.9577], ["N", 0.4084, 0.5838, 0.8044], ["Si", 0.9863, 0.6311, 0.6561], ["Si", 0.6709, 0.1813, 0.6565], ["O", 0.3946, 0.36, 0.7009], ["O", 0.7572, 0.6173, 0.8902], ["N", 0.3426, 0.7011, 0.9573], ["Er", 0.7783, 0.4427, 0.8663], ["O", 0.5373, 0.4977, 0.6467], ["N", 0.4894, 0.8402, 0.9062], ["Si", 0.6391, 0.0079, 0.8992], ["O", 0.2093, 0.9991, 0.7625], ["O", 0.6746, 0.1746, 0.6926], ["Er", 0.9214, 0.9719, 0.8827], ["O", 0.3405, 0.9752, 0.8782], ["Si", 0.7058, 0.6529, 0.8593], ["Er", 0.3331, 0.4933, 0.6701], ["O", 0.1635, 0.5013, 0.9114], ["N", 0.303, 0.7318, 0.8574], ["O", 0.1469, 0.2637, 0.7463], ["N", 0.3724, 0.7066, 0.6509], ["N", 0.7933, 0.0254, 0.9123], ["O", 0.9339, 0.9807, 0.9576], ["N", 0.8334, 0.6336, 0.648], ["Er", 0.7296, 0.0759, 0.8191], ["O", 0.7497, 0.8185, 0.8574], ["O", 0.834, 0.148, 0.9616], ["N", 0.6854, 0.5095, 0.6978]]}, "definitions": "The barrier for holes is the channel's valence edge less the insulator's, and that for electrons is the insulator's conduction edge less the channel's. By our own rule, the glass's valence edge passes over one filled level for every 20 anions, which in oxides usually puts it 0.2 to 0.7 eV under the highest, and with nitrogen can put it further. Its conduction edge passes over up to as many empty levels that are spread over fewer than ten atoms.", "run_times": ["r²SCAN and HSE06 on the channel's crystal in our DFT code (4 atoms): 11 s on 16 vCPUs (Intel Xeon).", "melt, quench and vibrations of the glass with PET-MAD, 6 runs (111 atoms): 988 to 1,583 s each on 4 vCPUs (AMD EPYC, Intel Xeon).", "r²SCAN relaxation of the glass in our DFT code, 6 runs (111 atoms): 301 to 772 s each on 16 vCPUs (Intel Xeon).", "levels of the glass in our DFT code, once with HSE06 and twice with dielectric-dependent PBE0, 6 runs (111 atoms): 330 to 475 s each on 16 vCPUs (Intel Xeon).", "melt and quench of the insulator on the channel with PET-MAD, 10 runs (292 atoms): 829 to 1,209 s each on 16 vCPUs (AMD EPYC, Intel Xeon).", "r²SCAN relaxation of the stack in our DFT code, 10 runs (382 atoms): 463 to 908 s each on 16 vCPUs (Intel Xeon)."]}